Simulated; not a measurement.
{"formula": "Zr5SiSb3", "space_group": "P6_3/mcm", "property": "electron–phonon coupling and superconductivity", "method": {"name": "Harmonic phonons and their coupling to the electrons by linear response in r²SCAN, without spin–orbit coupling, and then the isotropic Eliashberg equations, with an assumed μ* of 0.13, the conventional value (arXiv:cond-mat/9604124), which we take at the phonons' root mean square energy", "program": "dft", "known_error": "In our tests on 39 superconductors it gave 0.3 to 5.5 times the measured transition temperature, and typically 1.3 times, on 20 its λ was typically 1.5 times the value inferred from experiment, and a few metals that hardly superconduct, or don't, got transitions of up to 12 K."}, "notes": ["The mesh of phonons stands for a supercell 12 Å wide. The electrons' smearing of 0.4 eV, with which the phonons were calculated, can hide a weak charge-density wave. For the sums over the Fermi surface, the phonons and their coupling were interpolated onto a much denser mesh.", "The anisotropic transition temperature is from equations that let the gap vary over the Fermi surface, and follow the density of states away from the Fermi level.", "A transition temperature of zero means that none was found down to 0.1 K."], "values": {"electron_phonon_coupling_lambda": 0.35, "lambda_by_the_element_that_moves": {"Zr": 0.2, "Si": 0.02, "Sb": 0.12}, "three_lowest_branches_share_of_lambda_percent": 8, "most_strongly_coupled_share_of_the_zone_that_gives_half_of_lambda_percent": 43, "superconducting_temperature_K": 0.0, "superconducting_temperature_at_other_mu_star_K": {"0.10": 0.3, "0.16": 0}, "superconducting_temperature_anisotropic_K": 0.12, "sommerfeld_coefficient_with_phonon_enhancement_mJ_per_K2_per_mol_of_formula_units": 12, "states_of_both_spins_at_fermi_level_per_eV_per_atom": 0.43, "plasma_energy_eV": 2.6, "root_mean_square_fermi_speed_1e6_m_per_s": 0.35, "coupling_weighted_logarithmic_mean_phonon_energy_meV": 17, "coupling_weighted_root_mean_square_phonon_energy_meV": 20, "lambda_times_mean_square_phonon_energy_meV2": 140, "phonon_energy_below_which_half_of_lambda_lies_meV": 17, "highest_phonon_energy_meV": 46}, "structure": {"cell": {"a": 8.642, "c": 5.837}, "sites": [["Zr", "4d", "1/3", "2/3", 0], ["Zr", "6g", 0.26, 0, 0.25], ["Si", "2b", 0, 0, 0], ["Sb", "6g", 0.6047, 0, 0.25]], "relaxed_in": "r²SCAN", "starting_structure": "a calculated one from the Materials Project"}, "ground_state": {"method": "r²SCAN", "program": "dft", "energy_above_hull_meV_per_atom": 0, "magnetic_order": "none"}, "notes_on_the_results": {"notes": ["With an eighth of the points on the mesh for the Fermi surface, λ comes out 1% higher. The full mesh's density of states is within 3% of the converged one. The phonons' own mesh wasn't refined."]}, "run_times": {"this_property": ["r²SCAN single point (18 atoms, 36 k-points): 11 s on 4 vCPUs (AMD EPYC).", "r²SCAN single point (18 atoms, 324 k-points): 9 s on 16 vCPUs (AMD EPYC).", "r²SCAN relaxation (18 atoms, 175 k-points, 2 steps): 18 s on 16 vCPUs (Intel Xeon).", "r²SCAN DFPT electron–phonon coupling with its ground state, Boltzmann resistivity and Eliashberg equations (18 atoms, 6×6×6 k-mesh, 2×2×2 q-mesh, 14×14×14 fine k- and q-mesh): 38 min on 60 vCPUs (Intel Xeon).", "Together these used 38 vCPU-hours."]}}